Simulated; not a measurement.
{"material": "CuAu(101) on NiGe(011) (MnP structure)", "family": "metal films on silicides and a germanide", "design": {"metal": "CuAu(101)", "substrate": "NiGe(011)"}, "interface": "CuAu(101) on NiGe(011) (MnP structure)", "metal_structure": "L1₀", "model": "A clean film on a clean face, at 0 K. It is strained to a common cell with at least six of its atoms to a layer, and never to a smaller one or a multiple of that, even where the two lattices match, so it usually meets the face at many different sites. The work of adhesion is the work to part them, or twice the metal's surface energy if that is less. The contact angle follows from it by the Young–Dupré equation.", "method": "r²SCAN+rVV10 with PAW at 450 eV, in the DFT code. The learned potential PET-MAD searched for the face's reconstruction and the film's placing, and DFT relaxed the lowest that it found, with the ceramic's lower half held and the film's outer layers rigid. There is no dipole correction. Each material's crystal and surface energy, and an insulator's band edges, were calculated once beforehand, and aren't among this design's timed runs.", "check_against_measurements": {"summary": "No measurement of wetting was found for these crystals, so the values are unchecked. On insulating oxides and halides, the same method's changes were 0.73 J/m² off, against 0.84 for predicting none.", "properties": {}}, "known_limit": "The work to part is the strained film's, while the metal's surface energy is the unstrained one. The contact angle, the cap on the work of adhesion and any interface energy therefore mix the two, and may be biased where the strain changes the film's area by over 5%, as it does in this cell. The size of that bias wasn't calculated.", "warnings": ["The film is perfectly ordered, and none of its elements is let gather at a face. Its contact angle is only formal."], "caution": "Some of these results are doubtful; see the notes after them.", "work_of_adhesion_J_per_m2": 2.14, "work_to_part_J_per_m2": 2.14, "work_to_part_before_sides_relax_J_per_m2": 2.53, "work_to_part_by_PET_MAD_J_per_m2": 1.5, "given_back_as_sides_relax_J_per_m2": {"film": 0.33, "ceramic": 0.06}, "contact_angle_degrees": 59, "metal_surface_energy_J_per_m2": 1.41, "ceramic_surface_energy_mean_of_both_faces_J_per_m2": 1.6, "first_layer_above_highest_ceramic_atom_angstrom": 1.84, "first_layer_to_nearest_ceramic_atom": {"Au–Ge": {"least_angstrom": 2.49, "mean_angstrom": 2.72, "film_atoms": 6, "film_atoms_near_the_least": 5, "near_means_within_angstrom": 0.35}, "Au–Ni": {"least_angstrom": 2.63, "mean_angstrom": 3.1, "film_atoms": 6, "film_atoms_near_the_least": 3, "near_means_within_angstrom": 0.35}, "Cu–Ge": {"least_angstrom": 2.37, "mean_angstrom": 2.52, "film_atoms": 6, "film_atoms_near_the_least": 6, "near_means_within_angstrom": 0.35}, "Cu–Ni": {"least_angstrom": 2.65, "mean_angstrom": 2.95, "film_atoms": 6, "film_atoms_near_the_least": 3, "near_means_within_angstrom": 0.35}}, "in_the_top_angstrom_of_a_cell_of_the_bare_face": "2 Ge and 2 Ni", "area_angstrom2": 71.3, "film_principal_strains": [-0.0117, -0.0685], "angle_as_laid_between_film_shortest_in_plane_bond_and_face_shortest_repeat_degrees": 59.4, "k_mesh": [5, 2, 1], "crystals": ["NiGe is indexed in Pnma, with a = 5.301 Å, b = 3.433 Å, c = 5.782 Å, as DFT relaxed it. It started from the Crystallography Open Database's entry 9008935, which PET-MAD relaxed first.", "CuAu is indexed in P4/mmm, with a = 2.845 Å, c = 3.533 Å, as DFT relaxed it. It started from the Crystallography Open Database's entry 9004223, which PET-MAD relaxed first."], "structure_relaxed_by_PET_MAD": {"cell_angstrom": [[5.301, 0.0, 0.0], [0.0, 13.449, 0.0], [0.0, 0.0, 27.72]], "elements": ["Ge", "Ge", "Ge", "Ge", "Ni", "Ni", "Ni", "Ni", "Ni", "Ni", "Ni", "Ni", "Ge", "Ge", "Ge", "Ge", "Ge", "Ge", "Ge", "Ge", "Ni", "Ni", "Ni", "Ni", "Ni", "Ni", "Ni", "Ni", "Ge", "Ge", "Ge", "Ge", "Ge", "Ge", "Ge", "Ge", "Ni", "Ni", "Ni", "Ni", "Ni", "Ni", "Ni", "Ni", "Ge", "Ge", "Ge", "Ge", "Cu", "Cu", "Cu", "Cu", "Cu", "Cu", "Au", "Au", "Au", "Au", "Au", "Au", "Cu", "Cu", "Cu", "Cu", "Cu", "Cu", "Au", "Au", "Au", "Au", "Au", "Au", "Cu", "Cu", "Cu", "Cu", "Cu", "Cu", "Au", "Au", "Au", "Au", "Au", "Au", "Cu", "Cu", "Cu", "Cu", "Cu", "Cu", "Au", "Au", "Au", "Au", "Au", "Au"], "positions_angstrom": [[4.358, 6.198, 5.501], [4.358, 12.922, 5.501], [3.594, 2.836, 5.5], [3.594, 9.56, 5.5], [5.272, 1.479, 6.398], [5.272, 8.204, 6.398], [2.68, 4.841, 6.398], [2.68, 11.566, 6.398], [5.226, 4.187, 6.594], [5.226, 10.911, 6.594], [2.724, 0.824, 6.593], [2.724, 7.549, 6.593], [1.0, 6.178, 7.316], [1.0, 12.902, 7.316], [1.65, 2.815, 7.316], [1.65, 9.54, 7.316], [4.265, 1.02, 8.42], [4.265, 7.744, 8.42], [3.685, 4.382, 8.421], [3.685, 11.106, 8.421], [0.029, 2.991, 9.187], [0.029, 9.715, 9.187], [2.622, 6.353, 9.187], [2.622, 13.078, 9.187], [5.275, 5.829, 9.532], [5.293, 12.539, 9.508], [2.662, 2.463, 9.52], [2.677, 9.182, 9.519], [1.041, 1.044, 10.353], [1.074, 7.766, 10.376], [1.584, 4.412, 10.378], [1.601, 11.118, 10.358], [4.271, 2.723, 11.34], [4.294, 9.432, 11.367], [3.669, 6.078, 11.388], [3.676, 12.797, 11.31], [0.03, 4.682, 12.252], [0.061, 11.425, 12.177], [2.607, 1.332, 12.189], [2.621, 8.064, 12.247], [-0.054, 0.699, 12.428], [0.001, 7.451, 12.425], [2.65, 4.071, 12.431], [2.699, 10.821, 12.419], [0.942, 2.68, 13.224], [0.99, 9.473, 13.249], [1.68, 6.086, 13.267], [1.708, 12.829, 13.186], [5.32, 14.58, 15.071], [5.248, 10.167, 15.31], [5.343, 19.076, 15.164], [2.77, 14.592, 14.909], [2.688, 10.161, 15.101], [2.766, 19.074, 15.336], [4.051, 16.904, 14.594], [4.073, 12.316, 14.402], [3.98, 21.335, 14.714], [6.743, 16.774, 15.619], [6.678, 12.373, 15.624], [6.637, 21.32, 15.466], [5.291, 16.58, 17.734], [5.281, 12.126, 17.75], [5.311, 21.079, 17.698], [2.76, 16.587, 17.779], [2.728, 12.131, 17.777], [2.721, 21.07, 17.662], [3.997, 14.342, 17.352], [3.988, 9.859, 17.563], [4.043, 18.823, 17.582], [6.652, 14.364, 17.643], [6.653, 9.875, 17.614], [6.68, 18.812, 17.654], [5.34, 13.848, 20.004], [5.34, 9.365, 20.004], [5.34, 18.331, 20.004], [2.69, 13.848, 20.004], [2.69, 9.365, 20.004], [2.69, 18.331, 20.004], [4.015, 16.09, 20.004], [4.015, 11.607, 20.004], [4.015, 20.572, 20.004], [6.665, 16.09, 20.004], [6.665, 11.607, 20.004], [6.665, 20.572, 20.004], [5.34, 15.612, 22.22], [5.34, 11.129, 22.22], [5.34, 20.095, 22.22], [2.69, 15.612, 22.22], [2.69, 11.129, 22.22], [2.69, 20.095, 22.22], [4.015, 13.37, 22.22], [4.015, 8.887, 22.22], [4.015, 17.853, 22.22], [6.665, 13.37, 22.22], [6.665, 8.887, 22.22], [6.665, 17.853, 22.22]]}, "structure_relaxed_by_DFT": {"cell_angstrom": [[5.301, 0.0, 0.0], [0.0, 13.449, 0.0], [0.0, 0.0, 27.72]], "elements": ["Ge", "Ge", "Ge", "Ge", "Ni", "Ni", "Ni", "Ni", "Ni", "Ni", "Ni", "Ni", "Ge", "Ge", "Ge", "Ge", "Ge", "Ge", "Ge", "Ge", "Ni", "Ni", "Ni", "Ni", "Ni", "Ni", "Ni", "Ni", "Ge", "Ge", "Ge", "Ge", "Ge", "Ge", "Ge", "Ge", "Ni", "Ni", "Ni", "Ni", "Ni", "Ni", "Ni", "Ni", "Ge", "Ge", "Ge", "Ge", "Cu", "Cu", "Cu", "Cu", "Cu", "Cu", "Au", "Au", "Au", "Au", "Au", "Au", "Cu", "Cu", "Cu", "Cu", "Cu", "Cu", "Au", "Au", "Au", "Au", "Au", "Au", "Cu", "Cu", "Cu", "Cu", "Cu", "Cu", "Au", "Au", "Au", "Au", "Au", "Au", "Cu", "Cu", "Cu", "Cu", "Cu", "Cu", "Au", "Au", "Au", "Au", "Au", "Au"], "positions_angstrom": [[4.358, 6.198, 5.501], [4.358, 12.922, 5.501], [3.594, 2.836, 5.5], [3.594, 9.56, 5.5], [5.272, 1.479, 6.398], [5.272, 8.204, 6.398], [2.68, 4.841, 6.398], [2.68, 11.566, 6.398], [5.226, 4.187, 6.594], [5.226, 10.911, 6.594], [2.724, 0.824, 6.593], [2.724, 7.549, 6.593], [1.0, 6.178, 7.316], [1.0, 12.902, 7.316], [1.65, 2.815, 7.316], [1.65, 9.54, 7.316], [4.265, 1.02, 8.42], [4.265, 7.744, 8.42], [3.685, 4.382, 8.421], [3.685, 11.106, 8.421], [0.029, 2.991, 9.187], [0.029, 9.715, 9.187], [2.622, 6.353, 9.187], [2.622, 13.078, 9.187], [5.278, 5.812, 9.521], [5.291, 12.522, 9.491], [2.659, 2.444, 9.51], [2.679, 9.174, 9.509], [1.028, 1.03, 10.344], [1.071, 7.76, 10.347], [1.593, 4.397, 10.366], [1.602, 11.112, 10.358], [4.279, 2.691, 11.336], [4.306, 9.405, 11.361], [3.656, 6.042, 11.378], [3.675, 12.764, 11.305], [0.025, 4.657, 12.236], [0.051, 11.393, 12.203], [2.61, 1.304, 12.165], [2.627, 8.036, 12.219], [-0.066, 0.664, 12.424], [0.001, 7.405, 12.373], [2.66, 4.033, 12.423], [2.708, 10.782, 12.412], [0.935, 2.654, 13.193], [0.989, 9.424, 13.223], [1.684, 6.057, 13.237], [1.718, 12.805, 13.161], [5.335, 14.565, 15.032], [5.244, 10.129, 15.266], [5.359, 19.073, 15.134], [2.778, 14.579, 14.835], [2.702, 10.143, 15.065], [2.78, 19.075, 15.298], [4.061, 16.897, 14.602], [4.077, 12.296, 14.427], [3.989, 21.314, 14.606], [6.754, 16.776, 15.572], [6.687, 12.346, 15.591], [6.651, 21.322, 15.448], [5.29, 16.646, 17.683], [5.279, 12.195, 17.708], [5.31, 21.145, 17.67], [2.751, 16.657, 17.742], [2.728, 12.202, 17.748], [2.718, 21.136, 17.644], [3.99, 14.409, 17.321], [3.99, 9.916, 17.536], [4.04, 18.882, 17.553], [6.648, 14.428, 17.529], [6.653, 9.942, 17.535], [6.677, 18.877, 17.569], [5.338, 13.829, 19.927], [5.338, 9.346, 19.927], [5.338, 18.312, 19.927], [2.688, 13.829, 19.927], [2.688, 9.346, 19.927], [2.688, 18.312, 19.927], [4.013, 16.07, 19.927], [4.013, 11.588, 19.927], [4.013, 20.554, 19.927], [6.663, 16.07, 19.927], [6.663, 11.588, 19.927], [6.663, 20.554, 19.927], [5.338, 15.593, 22.143], [5.338, 11.11, 22.143], [5.338, 20.076, 22.143], [2.688, 15.593, 22.143], [2.688, 11.11, 22.143], [2.688, 20.076, 22.143], [4.013, 13.351, 22.143], [4.013, 8.868, 22.143], [4.013, 17.834, 22.143], [6.663, 13.351, 22.143], [6.663, 8.868, 22.143], [6.663, 17.834, 22.143]]}, "notes_on_the_results": {"warnings": ["The first layer has been pulled out of shape. For 1 of its 6 Au, the nearest atom of the film's other layers is 3.50 Å away, against 2.63 Å as it was laid. Parting the film just behind that layer wasn't calculated."]}, "run_times": ["search of a film's placings with PET-MAD (96 atoms): 107 s on 16 vCPUs (AMD EPYC).", "r²SCAN+rVV10 relaxation of a slab, 5 runs (48 to 96 atoms): 73 to 1,251 s each on 16 vCPUs (AMD EPYC, Intel Xeon)."]}